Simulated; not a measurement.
{"formula": "BaCeSe4", "space_group": "C2/m", "property": "band gap", "method": {"name": "HSE06, without phonons or spin–orbit coupling", "program": "dft", "known_error": "In our tests HSE06 left no gap in two magnets that are measured to have one of about 1 eV or more."}, "notes": ["The calculation keeps the crystal's symmetry, so it could miss a gap that needs orbitals or charges to order, or atoms to pair.", "The remaining notes are on the crystal's structure and ground state.", "r²SCAN leaves the 4f electron of trivalent Ce at the Fermi level, which can make an insulator a metal. A partly filled 4f shell has several states in r²SCAN, and a calculation can end in one that is up to 0.1 eV per atom above the lowest."], "caution": "Some of these results are doubtful; see the notes after them.", "values": {"band_gap_eV": 0.0, "sizes_of_the_largest_moments_within_atomic_spheres_μB": {"Ce": 0.92}}, "structure": {"cell": {"a": 15.477, "b": 5.745, "c": 9.972, "beta": 130.28}, "sites": [["Ba", "4i", 0.1029, 0, 0.4042], ["Ce", "4i", 0.3627, 0, 0.9961], ["Se", "4i", 0.0889, 0, 0.0341], ["Se", "4i", 0.3883, 0, 0.728], ["Se", "8j", 0.1441, 0.2538, 0.7454]], "relaxed_in": "r²SCAN+rVV10", "starting_structure": "a calculated one, made by putting other elements into a structure from the Materials Project or the Crystallography Open Database and relaxing it with the learned potential PET-OMat"}, "ground_state": {"method": "r²SCAN+rVV10", "program": "dft", "energy_above_hull_meV_per_atom": 0, "band_gap_eV": 0.0, "magnetic_order": "antiferromagnetic"}, "notes_on_the_results": {"notes": ["HSE06's run for the gap ends with other moments than the ground state's: the net moment per formula unit goes from 0.00 to 0.32 μB.", "The remaining notes are on the crystal's structure and ground state.", "Only some starts reach its moments, and DFT often gives such a metal moments that the real one lacks, so this one's may not be real.", "Against the structure on which the magnetic orders were first compared, the lowest one's relaxation strains the crystal by up to 1.3% and shifts atoms by up to 0.04 Å."]}, "run_times": {"this_property": ["HSE06 single point with band energies (24 atoms, 18 k-points, bands at 13 k-points, spin-polarised): 7.4 h on 32 vCPUs (Intel Xeon).", "PBEsol+U single point, 2 runs (24 atoms, 6 k-points, spin-polarised): 57 s to 13 min each on 4 vCPUs (Intel Xeon).", "PBEsol+U search for the lowest filling of the orbitals (24 atoms, 6 k-points, spin-polarised, light settings): 7.0 min on 4 vCPUs (Intel Xeon).", "HSE06 single point with band energies, with its SCF unconverged, 2 runs (24 atoms, 18 k-points, bands at 13 k-points, spin-polarised): 5.8 to 23 min each on 32 vCPUs.", "Together these used 253 vCPU-hours."]}}